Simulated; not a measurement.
{"formula": "AlN", "space_group": "P6_3mc", "property": "point defect", "of": {"defect": "Pt on Al's site"}, "method": {"name": "HSE06 supercell at one k-point, with the atoms relaxed from where r²SCAN left them after a search in PBEsol, and corrected for its size, with r²SCAN's changes of energy in a larger supercell of 156 atoms", "program": "VASP 6.6.1, with our DFT code for the band gap and the permittivities, and pydefect 0.10.1 for the correction", "known_error": "Twelve levels of V to Ni in five semiconductors, none an oxide or halide, lay 0.2 eV too near the valence band on average and up to 0.75; those tests had no larger supercell, no relaxation in the hybrid and no 4d or 5d guest. This method failed a later check on impurities of many sorts, though it would have passed without the cases in Ge. It missed 11 of 52 measured levels, and we allowed at most a fifth. With each missed one put at a band edge, it was off by 17% of the gap on average, and a guess of mid-gap by 24%. That leaves out 54 more, which it hadn't settled or hadn't been run for. Of the 33 in hosts other than Ge it missed 2, and was off by 9%, against that guess's 24%."}, "notes": ["Charges from +3 to −3 were calculated, in a supercell of 64 atoms whose images lie 9.6 Å apart. There, at one mean-value k-point, away from Γ, VASP relaxed 31 defect structures with PBEsol, and then, with r²SCAN, the best at each charge that the defect held. A relaxation stops, often at its first step in the second functional, once it is predicted to gain under 4 meV more in the first or 8 meV in the second, and that gain is counted. One that runs out of steps may have up to 50 meV left. The size correction (after Kumagai and Oba) uses a static permittivity of 7.7 to 9.1 by axis.", "Where Pt has a partly filled d or f shell, its levels are less sure, since its starting structures and spins come from semilocal functionals, and a hybrid too can misplace such a shell.", "Each charge's spin was chosen at a k-point that splits degenerate levels, and in PBEsol unless another came close there, so a higher one may be the true one. Only the nearest neighbours are listed, so longer bonds may be left out.", "Spin–orbit coupling is left out, though it is strong in the 5d shell of Pt, so any level or spin that involves that shell is less sure.", "The remaining notes are on the crystal's structure and ground state.", "The gap in r²SCAN is typically 20 to 30% too narrow, by our tests."], "caution": "Some of these results are doubtful; see the notes after them.", "structure": {"cell": {"a": 3.107, "c": 4.979}, "sites": [["Al", "2b", "1/3", "2/3", 0], ["N", "2b", "1/3", "2/3", 0.3816]], "relaxed_in": "r²SCAN", "starting_structure": "a measured one from the Crystallography Open Database"}, "values": {"host_band_gap_eV": 5.6, "stable_charges": [2, 1, 0, -1, -2, -3], "transition_levels": [{"charges": "+2/+1", "above_valence_band_eV": 0.59, "below_conduction_band_eV": 5.01}, {"charges": "+1/0", "above_valence_band_eV": 1.6, "below_conduction_band_eV": 3.99}, {"charges": "0/-1", "above_valence_band_eV": 2.83, "below_conduction_band_eV": 2.76}, {"charges": "-1/-2", "above_valence_band_eV": 3.62, "below_conduction_band_eV": 1.98}, {"charges": "-2/-3", "above_valence_band_eV": 4.33, "below_conduction_band_eV": 1.27}], "capture_of_a_carrier": {"charge_before": -1, "captures": "hole", "zero_phonon_line_eV": 2.83, "relaxation_energy_eV": 0.62, "mean_phonon_energy_meV": 72, "huang_rhys_factor": 8.5, "classical_barrier_to_nonradiative_capture_eV": 2.0, "emission_peak_if_radiative_eV": 2.22, "emission_width_at_300_K_eV": 0.53}}, "ground_state": {"method": "r²SCAN", "program": "our DFT code", "energy_above_hull_meV_per_atom": 0, "magnetic_order": "none"}, "notes_on_the_results": {"notes": ["VASP then relaxed the perfect cell and seven of the defect's structures in HSE06, on the same lattice. The perfect cell's atoms hardly moved. The valence-band top is the perfect cell's highest level, moved by r²SCAN's step from its k-point to the true top, and the gap of 5.6 eV is HSE06's by our DFT code.", "With r²SCAN, VASP also relaxed the states that are stable or nearly so in a larger supercell, of 156 atoms whose images lie 12.3 Å apart, and corrected them likewise. That changed their energies by −0.15 eV at +3, −0.02 eV at +2, −0.05 eV at +1, 0.00 eV at 0, +0.02 eV at −1, +0.03 eV at −2 and +0.06 eV at −3. HSE06 wasn't run in that cell, and its energies at those charges are given the same changes. A still larger cell might move a level by up to as much again, either way.", "As the Fermi level rises through the gap, the defect's charge goes from +2 to +1, then 0, then −1, then −2, then −3. (+2/+1) lies 0.59 eV above the valence-band top and 5.01 eV below the conduction-band bottom. (+1/0) lies 1.60 eV above the valence-band top and 3.99 eV below the conduction-band bottom. (0/−1) lies 2.83 eV above the valence-band top and 2.76 eV below the conduction-band bottom. (−1/−2) lies 3.62 eV above the valence-band top and 1.98 eV below the conduction-band bottom. (−2/−3) lies 4.33 eV above the valence-band top and 1.27 eV below the conduction-band bottom.", "Counting from the valence-band top, the study from r²SCAN's energies, in the same gap, has (+3/+2) at 0.17 eV; (+2/+1) at 0.87 eV; (+1/0) at 1.83 eV; (0/−1) at 3.04 eV; (−1/−2) at 3.75 eV; (−2/−3) at 4.38 eV.", "At a charge of +1, with two unpaired electrons and 55% of the atoms' spin on one Pt, it has 4 N at 2.03 Å, where Al had 4 N at 1.89 Å. At a charge of 0, with three unpaired electrons and 61% of the atoms' spin on one Pt, it has 4 N at 2.09 Å, where Al had 4 N at 1.89 Å. At a charge of +2, with one unpaired electron and 52% of the atoms' spin on one Pt, it has 4 N at 1.96 to 2.01 Å, where Al had 4 N at 1.89 Å. At a charge of −1, with two unpaired electrons and 67% of the atoms' spin on one Pt, it has 4 N at 2.09 to 2.18 Å, where Al had 4 N at 1.89 Å. At a charge of −2, with one unpaired electron and 72% of the atoms' spin on one Pt, it has 3 N at 2.06 to 2.18 Å, where Al had 4 N at 1.89 Å (of which 1 N is now 2.52 Å away), and lies 0.4 Å off the site.", "The defect's own relaxation in HSE06 gained 0.03 eV at +3, 0.02 eV at +2, 0.02 eV at +1, 0.01 eV at 0, 0.02 eV at −1, 0.02 eV at −2 and 0.02 eV at −3.", "At a charge of −1 the defect can capture a hole from the valence-band top, which frees 2.83 eV. The atoms then move, by 2.7 amu^½ Å in mass-weighted distance, and give 0.62 eV to phonons, so the emission peaks at 2.22 eV. Of that relaxation, 0.24 eV is the correction for the cell's size, mostly for the ions' polarisation beyond it. The motion and its forces are only those within the cell. By the forces that set off that motion, the phonons' mean energy is 72 meV, and so the Huang–Rhys factor is 8.5. That makes the band 0.50 eV wide at half its height in the cold, and 0.53 eV at 300 K. The two states' parabolas cross 2.0 eV up, which is the classical barrier to capture without light. Any error in HSE06's gap passes into these energies. Stiff modes rule the phonons' mean energy, so the Huang–Rhys factor is a lower bound. This isn't the light of a transition within Pt's own d or f shells, which wasn't calculated. In our one test, HSE06 put the emission of C in GaN 0.6 eV too low.", "HSE06 often makes so wide a gap too narrow, by a few tenths of an eV or, in the widest, by over 2 eV, so levels may lie further from one edge or both than is given, and one just inside the true gap may be missed.", "The functionals r²SCAN, HSE06 and DD-RSH-CAM agree that this defect can turn positive (a donor level) or negative (an acceptor level), but not on its charges: in r²SCAN and DD-RSH-CAM it is stable at a charge of +3, +2, +1, 0, −1, −2 and −3; in HSE06 at +2, +1, 0, −1, −2 and −3. A level counts here however deep it is, and needn't dope the crystal. Of the levels that can be compared, (+2/+1) differs most: r²SCAN, HSE06 and DD-RSH-CAM put it 16%, 11% and 16% of the way up their gaps, and differ by 5% of the gap. These results aren't independent: each hybrid starts from r²SCAN's structures and spins and tries no other charge, and r²SCAN takes HSE06's band edges.", "Across a series of dopants on Al's site in this crystal, r²SCAN, HSE06 and DD-RSH-CAM mostly agree on the trend of the levels that all three give as values. Among 11 dopants, 52 pairs of those levels have the same charges and lie at least 5% of the gap apart in some functional, and all three put 49 of these pairs in the same order. That leaves out any level that one of them doesn't settle, on which they may agree less. On whether a dopant can turn positive, negative, both or neither anywhere in the gap, they agree for 10 of the 13 whose stable charges all three give.", "The remaining notes are on the crystal's structure and ground state.", "Only estimates put some other structures of this formula higher, so one may still be lower. They rest partly on a stored DFT result in our DFT code's r²SCAN, and partly on structures that a learned potential relaxed, and DFT didn't."]}, "run_times": {"this_property": ["Our DFT code, r²SCAN single point (4 atoms, 320 k-points): 4 s on 4 vCPUs (AMD EPYC).", "Our DFT code, HSE06 single point (4 atoms, 144 k-points): 3 s on 16 vCPUs (AMD EPYC).", "Our DFT code, r²SCAN single point with band energies (4 atoms, 600 k-points, bands at 4 k-points): 4 s on 4 vCPUs (AMD EPYC).", "Our DFT code, r²SCAN DFPT Γ-point phonons, permittivity and Born charges with their ground state (4 atoms, 320 k-points, further k-points of its own for the field's response): 8 s on 4 vCPUs (Intel Xeon).", "pydefect, finite-size charge corrections, 46 runs: 1 to 3 s each on 4 vCPUs (AMD EPYC), summing to 1.8 min.", "Its runs, timed or not, include those on the perfect crystal, and the semilocal search for the defect's structures."]}}